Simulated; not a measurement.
{"formula": "ZnMn4O8", "space_group": "R-3m", "property": "surface energy and work function", "of": {"face": "(0 1 -1 2)", "terminations": ["O, with Mn2O2 at 0.15 Å beneath it as cut", "2 O, with ZnMn2 at 0.18 Å beneath it as cut"]}, "method": {"name": "r²SCAN on a slab", "program": "dft", "known_error": "In our r²SCAN tests on four faces of Fe and Ni, work functions were 0.25 to 1.0 eV too low, and Fe's mean surface energy matched measurement; other magnets' are untested."}, "notes": ["The slab was started in the crystal's magnetic order, and no other was tried at the face.", "The surface stress is rough: in our test on one face of a metal, it went from 0.8 to 1.9 N/m with the mesh and the thickness.", "The moments are sizes, for each element's outermost atoms, however deep those lie. Each is within a sphere whose radius is about 0.4 of its atom's shortest bond, so a change in that bond at the face changes the value by that alone.", "The cut breaks 11.6 Mn–O (1.91 to 2.08 Å) and 2.9 Zn–O (2.11 Å) bonds per nm², for the two new faces together.", "The slab's two sides differ, so its energy and stress are their means, and any pair of numbers is in the order of the terminations.", "The slab's atoms weren't shaken in DFT, so any distortion that orders the orbitals at the face may have been missed. In our tests with a U on six faces whose ions have a choice of orbitals, shaking lowered two surface energies, by 12 and 23%.", "The slab is bare and stoichiometric. A learned potential (PET-OMat) chose its cut and starting positions, from which r²SCAN relaxed it, with its middle held. A reconstruction may have been missed, and no other thickness was tried.", "The remaining notes are on the crystal's structure and ground state.", "Without a U, r²SCAN can turn an insulating oxide or halide with moments into a metal.", "r²SCAN can give a metal moments that are too large, or that the real one lacks, and can choose the wrong order."], "caution": "Some of these results are doubtful; see the notes after them.", "structure": {"cell": {"a": 5.795, "c": 14.842}, "sites": [["Zn", "3a", 0, 0, 0], ["Mn", "3b", 0, 0, 0.5], ["Mn", "9d", 0.5, 0, 0.5], ["O", "6c", 0, 0, 0.2315], ["O", "18h", 0.153, 0.847, 0.0979]], "relaxed_in": "r²SCAN", "starting_structure": "a calculated one from the Alexandria database", "slab": {"atoms": 39, "thickness_A": 12.5, "surface_cell": {"a": 5.79, "b": 5.97, "gamma": 90.0}}}, "values": {"mean_surface_energy_J_per_m2": 0.73, "work_function_eV": [5.91, 4.6], "mean_tensile_surface_stress_averaged_over_directions_N_per_m": 2.8, "outer_atoms_move_out_from_slab_middle_A": [{"O": 0.37}, {"O": 0.14}], "moment_within_spheres_of_topmost_atoms_μB": [{"Mn": 3.1}, {"Mn": 3.23}], "their_moment_within_spheres_in_the_crystal_μB": [{"Mn": 2.45}, {"Mn": {"least": 2.45, "greatest": 3.89}}]}, "ground_state": {"method": "r²SCAN", "program": "dft", "energy_above_hull_meV_per_atom": 101, "magnetic_order": "ferrimagnetic", "kind_of_order_is_decided_in_this_method": false}, "notes_on_the_results": {"notes": ["In r²SCAN+U (U = 1.7 eV on Mn) the crystal has a gap of 0.29 eV. Here it's relaxed and cut without the U, which our slabs keep only for closed shells, or for magnets with a clear gap. The slab's d or f electrons may still have settled in other orbitals than the crystal's, which isn't checked directly.", "The remaining notes are on the crystal's structure and ground state.", "Learned potentials relaxed some other structures of this formula and put them higher, and DFT didn't calculate them, so one may still be lower.", "The magnetic order is undecided, since the lowest states are too close to rank with confidence."]}, "run_times": {"this_property": ["The learned potential PET-OMat, first guess at the structure, which DFT may not use (13 atoms): 11 s on 4 vCPUs (AMD EPYC).", "The learned potential PET-OMat, screening and relaxations of candidate slabs, 3 runs (at most 96 atoms): from 2.5 min (1 face) to 4.9 min (13 faces) on 16 vCPUs (AMD EPYC), summing to 11 min.", "r²SCAN relaxation in a fixed cell, 4 runs (spin-polarised, cell with vacuum): from 1.7 min (39 atoms, 49 k-points, 5 steps) to 6.4 min (39 atoms, 49 k-points, 12 steps) on 16 vCPUs (Intel Xeon), summing to 16 min.", "r²SCAN single point, 8 runs (spin-polarised): from 52 s (13 atoms, 1,400 k-points) to 10 min (78 atoms, 60 k-points, cell with vacuum) on 16 vCPUs, summing to 21 min.", "r²SCAN single point with band energies (39 atoms, 100 k-points, bands at 24 k-points, spin-polarised, cell with vacuum): 88 s on 16 vCPUs (AMD EPYC).", "Together these used 13 vCPU-hours.", "These runs were for 4 cuts of its faces together."]}}